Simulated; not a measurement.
{"formula": "Mg2ZnAl2", "space_group": "P4/mbm", "property": "relaxed structure and formation energy", "method": {"name": "r²SCAN", "program": "dft", "known_error": "On alloys and other crystals with few anions or none in our tests, it missed measured formation enthalpies by 0.05 eV per atom and volumes by 1.5% on average. Its competing phases and elements may have used any of our builds. Put on one zero, their energies agreed within 0.13 meV per atom in nine of ten, but about one magnetic run in fifty ended in another state."}, "notes": ["A learned potential took the relaxation's first steps, and DFT finished it. No distortion of lower symmetry was looked for, except any that an order of spins or orbitals brings, so the crystal may be unstable against one.", "The hull is built from a list of measured and predicted phases of these elements, in the same method. Most of those were relaxed by a learned potential and then loosely by DFT, which in a few left the potential's cell as it was.", "The states at the Fermi level are averaged over about 0.1 eV.", "The formation energy is relative to hcp Mg, hcp Zn and fcc Al.", "Our list of phases has no other structure of this formula, so none was compared."], "values": {"formation_energy_eV_per_atom": 0.038, "energy_above_hull_meV_per_atom": 99, "cohesive_energy_eV_per_atom": 2.38, "band_gap_eV": 0.0, "states_at_fermi_level_per_eV_per_atom": 0.3, "unenhanced_sommerfeld_coefficient_mJ_per_K2_per_mol_of_atoms": 0.71, "density_g_per_cm3": 2.91, "volume_Å3_per_atom": 19.15, "magnetic_order": "none", "dimensions_of_bonding": 3, "is_polar": false, "nearest_neighbours_Å": {"Zn–Al": 2.54, "Mg–Al": 2.86}, "neighbours": {"Mg": "6 Al (2 at 2.86 and 4 at 2.99 Å), 5 Mg (1 at 3.07 and 4 at 3.47 Å) and 4 Zn at 3.31 Å", "Zn": "4 Al at 2.54 Å and 8 Mg at 3.31 Å [cuboctahedron]", "Al": "2 Zn at 2.54 Å, 1 Al at 2.60 Å and 6 Mg (2 at 2.86 and 4 at 2.99 Å)"}, "lowest_mixture_of_other_formulas": [{"formula": "MgAl2", "space_group": "P6_3/mmc", "share_of_atoms": 0.5, "formation_energy_eV_per_atom": -0.012, "structure_is_from": "the Materials Project"}, {"formula": "Mg3Zn2Al", "space_group": "Fd-3m", "share_of_atoms": 0.4, "formation_energy_eV_per_atom": -0.094, "structure_is_by_analogy": true}, {"formula": "MgZn2", "space_group": "P6_3/mmc", "share_of_atoms": 0.1, "formation_energy_eV_per_atom": -0.165, "structure_is_from": "the Materials Project"}], "energy_above_that_mixture_meV_per_atom": 99}, "structure": {"cell": {"a": 6.58, "c": 4.425}, "sites": [["Mg", "4g", 0.165, 0.665, 0], ["Zn", "2b", 0, 0, 0.5], ["Al", "4h", 0.3604, 0.8604, 0.5]], "relaxed_in": "r²SCAN", "before_relaxation": {"source": "a calculated one from the Alexandria database", "space_group": "P4/mbm", "cell": {"a": 6.651, "c": 4.437}, "sites": [["Mg", "4g", 0.1652, 0.6652, 0], ["Zn", "2b", 0, 0, 0.5], ["Al", "4h", 0.3608, 0.8608, 0.5]]}}, "notes_on_the_results": {"notes": ["No moments survive from a start with parallel spins."]}, "run_times": {"relaxation_and_ground_state": ["The learned potential PET-MAD, first guess at the structure, which DFT may not use (10 atoms): 15 s on 4 vCPUs (AMD EPYC).", "r²SCAN single point, 4 runs (10 atoms): from 10 s (48 k-points, spin-polarised) to 13 s (160 k-points, spin-polarised, light settings) on 4 vCPUs (Intel Xeon), summing to 47 s.", "r²SCAN relaxation (10 atoms, 192 k-points, 6 steps): 15 s on 4 vCPUs (Intel Xeon).", "r²SCAN relaxation (10 atoms, 448 k-points, 4 steps): 7 s on 16 vCPUs (Intel Xeon).", "r²SCAN single point with band energies (10 atoms, 216 k-points, bands at 127 k-points): 5 s on 16 vCPUs (Intel Xeon).", "Together these used 8.3 vCPU-minutes."]}}